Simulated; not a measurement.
{"formula": "SrAu(SeO3)2", "space_group": "C2/c", "property": "Mössbauer parameters", "of": {"nucleus": "197Au"}, "method": {"name": "r²SCAN", "program": "dft", "known_error": "Those of linear gold(I) were 11 to 38% too small, and those of square-planar gold(III) up to 1.9 mm/s off, most of all where the measured one is near zero. These runs use the DFT code's usual PAW data, as the ground state did."}, "notes": ["The hyperfine field rests on the calculated magnetic order, leaves out its orbital and dipolar parts, which can be as large, and isn't given as a value. It has hardly been tested at this nucleus, and may be several times off.", "Spin–orbit coupling is left out, which can move the gradients at and beside Au. In our tests it moved some heavy elements' by next to nothing, and Bi's in Bi₂Se₃ by over half.", "The gradients are those of the magnetic state, whose order, uneven filling of the orbitals or slight distortion can give a site a gradient or an asymmetry that the structure's symmetry forbids.", "The line was fitted to shifts from −1.47 to +2.45 mm/s, so one outside that range may be further off.", "The remaining notes are on the crystal's structure and ground state.", "r²SCAN can choose the wrong magnetic order, or give one to a crystal that really has none."], "caution": "The crystal's structure or ground state is in some doubt; see the notes after the results.", "values": {"sites": {"Au": {"isomer_shift_mm_per_s": null, "quadrupole_splitting_mm_per_s": 2.38, "Vzz_1e21_V_per_m2": 21.9, "asymmetry": 0.39, "Vzz_axis": "at 88° to its shortest bond (to O)", "contact_hyperfine_field_T": null}}}, "structure": {"cell": {"a": 7.992, "b": 5.337, "c": 15.568, "beta": 92.09}, "sites": [["Sr", "4e", 0, 0.0622, 0.25], ["Au", "4a", 0, 0, 0], ["Se", "8f", 0.1328, 0.4995, 0.1033], ["O", "8f", 0.0304, 0.2178, 0.6146], ["O", "8f", 0.0376, 0.2981, 0.4071], ["O", "8f", 0.1941, 0.4411, 0.2049]], "relaxed_in": "r²SCAN", "starting_structure": "a calculated one from the Open Quantum Materials Database"}, "ground_state": {"method": "r²SCAN", "program": "dft", "energy_above_hull_meV_per_atom": 89, "magnetic_order": "antiferromagnetic"}, "notes_on_the_results": {"notes": ["The parameters are for atoms at rest. Velocities are for the γ ray of 77.3 keV. The splitting has the sign of eQVzz, for the ground level's tabulated quadrupole moment Q of +547 mb (Stone, IAEA, INDC(NDS)-0833, 2021).", "At Au the isomer shift comes out as −2.31 mm/s.", "At Au the calculation gives a contact hyperfine field of size 137.2 T.", "By Löwdin's projections in the DFT code, Au's d orbitals hold 9.33 electrons, and dxy + dx²−y² − (dxz + dyz)/2 − dz² is −0.42, with z along the axis of Vzz. These counts move charge from anions to cations, so they compare only between sites with like neighbours, and to about 0.03 electron. A positive imbalance makes Vzz more positive, but uneven p orbitals, which aren't counted, often outweigh it.", "The isomer shift is against a source in Pt, from the density at the nucleus by a straight line that is fitted to the measured shifts of 12 sites. It misses those by nearly a fifth of their range, so the shift isn't given as a value.", "The remaining notes are on the crystal's structure and ground state.", "Without a U, the gap in r²SCAN of a compound with moments on an open d shell can be several times too narrow."]}, "run_times": {"this_property": ["r²SCAN single point with electric field gradients (40 atoms, 64 k-points, spin-polarised): 2.9 min on 16 vCPUs (Intel Xeon).", "r²SCAN single point (40 atoms, 64 k-points, spin-polarised): 81 s on 16 vCPUs (AMD EPYC).", "Together these used 68 vCPU-minutes."]}}